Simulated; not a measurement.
{"formula": "PrRu4B4", "space_group": "I4_1/acd", "property": "optical response and colour of a metal", "method": {"name": "r²SCAN", "program": "our DFT code", "known_error": "In our tests on 21 metals, its reflectance near 633 nm missed the measured one by 4 percentage points in the median, but by 19 to 28 in copper, TiN and AuAl₂, and in an earlier test by 38 in VN."}, "notes": ["The spectrum is that of independent particles, without local fields or spin–orbit coupling. The free electrons' damping isn't calculated, but taken as 0.1 eV. The transitions between bands are smeared by 0.1 eV, and their lifetimes, which would smooth peaks and dips, are left out.", "A reflectance is a flat surface's at normal incidence, and the colour is that of its mirror reflection in daylight. They and ε are means over polarisations. The film is free-standing and has that mean ε, and the sunlight is AM1.5G. The sphere is far smaller than the wavelength, and a value for a range is a mean over photon energy.", "The 4f electrons of Pr are held in the core, so every transition from or to them is missing.", "The lowest plasmon is taken as the first energy at which ε₁ rises through zero with an ε₂ under 2, or under 5 if that zero is sharp. The strongest peak of energy loss can lie far higher. Over 8 eV ε₁ often grazes zero, so the plasmon can be many eV wide, and another zero could have counted. Its energy hasn't been tested against measurement.", "The remaining notes are on the crystal's structure and ground state.", "A real form can lie above another if it is made at high pressure or temperature. DFT can also misrank two forms, as r²SCAN puts rutile above anatase, and hcp Co above bcc.", "Pr is calculated as trivalent, with its 4f electrons held in the core, so their moment and levels are left out. Its PAW file is pslibrary's, regenerated with an added f projector that was set by agreement with VASP."], "caution": "The crystal's structure or ground state is in some doubt; see the notes after the results.", "values": {"unscreened_plasma_energy_of_free_electrons_eV": 2.32, "least_unscreened_plasma_energy_over_polarisations_eV": 1.59, "polarisation_of_plasmon_and_onset": "across c", "lowest_plasmon_eV": 18.95, "interband_onset_eV": null, "reflectance_percent": {"450 nm": 53, "550 nm": 56, "633 nm": 57, "650 nm": 57}, "permittivity_at_633_nm": {"ε1": 5.0, "ε2": 29}, "interband_ε2": {"0.5 eV": 40, "0.75 eV": 25, "1 eV": 28, "1.25 eV": 35, "1.5 eV": 33, "2 eV": 29, "3 eV": 17, "5 eV": 8.8}, "colour_CIELAB": {"L*": 80, "a*": 0, "b*": 3, "C*": 3}, "sunlight_absorbed_by_an_opaque_piece_percent": 44, "daylight_through_a_10_nm_film_percent": 17, "width_of_hyperbolic_range_eV": 0.0, "absorption_of_a_small_sphere_in_water_um2_per_um3": {"400 to 700 nm": 12, "700 to 1350 nm": 3.4}, "mean_interband_ε2_from_800_to_2500_nm": 30}, "structure": {"origin_choice": 2, "cell": {"a": 7.531, "c": 15.107}, "sites": [["Pr", "8b", 0, 0.25, 0.125], ["Ru", "32g", 0.1154, 0.1055, 0.4364], ["B", "32g", 0.1445, 0.0839, 0.2935]], "relaxed_in": "r²SCAN", "starting_structure": "a calculated one from the Materials Project"}, "ground_state": {"method": "r²SCAN", "program": "our DFT code", "energy_above_hull_meV_per_atom": 49, "magnetic_order_without_4f_moments": "none"}, "notes_on_the_results": {"notes": ["The free electrons' plasma energy is 2.32 eV (2.6 across c and 1.6 along c). The plasmon is given for light polarised across c, where the crystal conducts best. That polarisation's ε₁ first rises through zero at 0.59 eV, but with an ε₂ of 25 that is too damped to count as a plasmon. The lowest zero that is sharp, or has little loss, is the plasmon at 18.95 eV.", "Up to 8 eV, the mean ε₂ of the transitions between bands has a local peak of 34 at 1.3 eV. For light polarised across c, the ε₂ of the transitions between bands is already over 1 at 0.3 eV, the lowest energy that is looked at, so no onset is given. A clear window, in which it stays under 1 just above the plasmon, is looked for only where the plasmon lies under 5 eV.", "At 633 nm, depending on the polarisation, it reflects 56% across c and 59% along c, a contrast of 2 points by the unrounded values.", "The absorption of a small sphere of it in water has no strong, clear peak between 0.5 and 5 eV, but rises to 45 μm² per μm³ by 5 eV. The sphere's plasmon needs ε₁ near −3.5 and a small ε₂.", "From 2.17 eV to 3.21 eV, ε₁ is negative for one polarisation and positive for another, and that is the widest of several such stretches. But to count as hyperbolic it has to be larger in size than ε₂ in both, and no such range is 0.05 eV wide. Within that stretch it comes nearest at 2.68 eV, where ε is 2.1 + 20i across c and −3.3 + 20i along c.", "The remaining notes are on the crystal's structure and ground state.", "Another structure of this formula, one built by analogy with a form of LaRu₄B₄, in space group P4_2/n, lies 48 meV per atom below the crystal."]}, "run_times": {"this_property": ["Our DFT code, r²SCAN single point with independent-particle optics (36 atoms, 147 k-points, 413 bands, k·p interpolation between the k-points): 3.4 min on 16 vCPUs (Intel Xeon)."]}}